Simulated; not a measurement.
{"formula": "PbF2", "space_group": "Fm-3m", "property": "the elastic constants, and the bulk, shear and Young's moduli", "method": {"name": "small strains, starting from the crystal as relaxed in rVV10", "program": "VASP 6.6.1", "run_in": "rVV10", "as_run": ["VASP strained the relaxed crystal, in rVV10."], "in_general": "The cell is strained slightly along each independent direction, its atoms are relaxed, and the elastic constants are read from the stresses, in the ground state's own method and magnetic order. The moduli are Hill's means for a dense polycrystal at 0 K. They say how a perfect crystal gives at first, and nothing of when it yields or breaks. Our DFT code, VASP or ABINIT gives the forces and stresses, and our own scripts fit the constants to them. Outside our DFT code they also relax the atoms, and they correct VASP's stress for its cutoff."}, "notes": ["VASP strained the relaxed crystal, in rVV10."], "structure": {"cell": {"a": 5.976}, "sites": [["Pb", "4a", 0, 0, 0], ["F", "8c", 0.25, 0.25, 0.25]], "relaxed_in": "rVV10", "starting_structure": "a measured one from the Crystallography Open Database"}, "values": {"bulk_modulus_in_GPa": 74, "shear_modulus_in_GPa": 23, "Young's_modulus_in_GPa": 61}, "notes_on_the_results": {"notes": ["Elastic constants in GPa (atoms relaxed under strains of about 1%): C₁₁ = 107, C₁₂ = 57.2, C₄₄ = 21.0.", "A polycrystal, by Hill's mean: bulk modulus 73.9 GPa, shear modulus 22.5 GPa, Young's modulus 61.3 GPa, Poisson's ratio 0.36."]}, "run_times": {"this_calculation": ["The learned potential PET-OMat, finite-difference Hessian to precondition DFT's relaxation, 2 runs (3 atoms): 8 to 9 s each on 4 vCPUs (AMD EPYC).", "VASP, rVV10 relaxation in a fixed cell for the elastic constants, 2 runs (3 atoms, 7×7×7 k-mesh, 3 steps): 45 to 58 s each on 16 vCPUs (AMD EPYC).", "Together these used 29 vCPU-minutes."]}}